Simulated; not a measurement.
{"formula": "NaMgF3", "space_group": "Pnma", "property": "the elastic constants, and the bulk, shear and Young's moduli", "method": {"name": "small strains, starting from the crystal as relaxed in r²SCAN+D4", "program": "our DFT code", "run_in": "r²SCAN+D4", "as_run": ["Our DFT code strained the relaxed crystal, in r²SCAN+D4."], "in_general": "The cell is strained slightly along each independent direction, its atoms are relaxed, and the elastic constants are read from the stresses, in the ground state's own method and magnetic order. The moduli are Hill's means for a dense polycrystal at 0 K. They say how a perfect crystal gives at first, and nothing of when it yields or breaks. Our DFT code, VASP or ABINIT gives the forces and stresses, and our own scripts fit the constants to them. Outside our DFT code they also relax the atoms, and they correct VASP's stress for its cutoff."}, "notes": ["Our DFT code strained the relaxed crystal, in r²SCAN+D4."], "values": {"bulk_modulus_in_GPa": 79, "shear_modulus_in_GPa": 47, "Young's_modulus_in_GPa": 118}, "structure": {"cell": {"a": 5.473, "b": 7.607, "c": 5.308}, "sites": [["Na", "4c", 0.0525, 0.25, 0.4859], ["Mg", "4a", 0, 0, 0], ["F", "4c", 0.4688, 0.25, 0.5956], ["F", "8d", 0.2038, 0.55, 0.7008]], "relaxed_in": "r²SCAN+D4", "starting_structure": "a measured one from the Crystallography Open Database"}, "notes_on_the_results": {"notes": ["Elastic constants in GPa (atoms relaxed under strains of about 1%, x along a and y in the plane of a and b): C₁₁ = 151, C₁₂ = 45.0, C₁₃ = 56.4, C₂₂ = 150, C₂₃ = 40.2, C₃₃ = 130, C₄₄ = 42.0, C₅₅ = 50.9, C₆₆ = 48.9.", "A polycrystal, by Hill's mean: bulk modulus 79.1 GPa, shear modulus 47.3 GPa, Young's modulus 118 GPa, Poisson's ratio 0.25.", "A scan of these strained cells with the program dftd4 found no sharp step in D4."]}, "run_times": {"this_calculation": ["Our DFT code, r²SCAN+D4 relaxation in a fixed cell for the elastic constants, 7 runs (20 atoms, 90 k-points): from 7 s (1 step) to 37 s (4 steps) on 16 vCPUs, summing to 2.4 min.", "dftd4, D4 dispersion coefficients under strain (20 atoms): 2 s on 4 vCPUs (AMD EPYC).", "Together these used 38 vCPU-minutes."]}}